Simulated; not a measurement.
{"material": "P-62m Pd₂Si(11-21) on I4/mcm CuAl₂(211)", "family": "joints between two conductors", "design": {"substrate": "CuAl2", "film": "Pd2Si", "fit": 1}, "method": "One abrupt interface between two stoichiometric slabs in vacuum, at 0 K, with the film strained to the substrate. Indices are on the axes of each space group's standard setting. Each crystal was relaxed beforehand in r²SCAN+rVV10 in VASP. The learned potential PET-MAD ranked its faces and endings, and with D3 chose the arrangement, and but for magnetic metals and some other magnets set the film's thinning and inner displacements and each slab's far face, which DFT holds as they are. r²SCAN+rVV10 in our DFT code (PAW, 480 eV, dipole correction) relaxed up to 6 Å on each side of the interface, and the same atoms of each slab alone, for up to three pairs of endings. The values are those of the pair with the highest work of separation less the cost of its two cuts, which is the potential's less what the bare slabs gain in DFT.", "check_against_measurements": {"summary": "The works were compared with published values for 30 pairs. The 6 pairs of solid elements, whose values rest on estimated surface energies, were 0.27 J/m² off (root mean square), but the 24 of a metal on a carbide, nitride or boride, mostly measured as liquid drops and then raised by 28% (the median by which the solid metals' calculated surface energies exceed their liquids' measured surface tensions), were 1.3 J/m² too high on average, and their differences hardly beat predicting none (1.15 against 1.26 J/m²). The work functions of 41 faces, nearly all of elements, were 0.31 eV off, and 0.11 eV too low on average. Works between other compounds, and the distance, are unchecked. About a fifth of the library was added after this comparison: most of its magnets, ordered alloys and semimetals, every crystal of over 24 atoms, and those with Pr, Nd or a noble gas.", "properties": {"work of separation": {"bar": "missed, with an error in a change of 1.18 J/m², against a bar of 0.45 and 1.44 for predicting no change", "least_change_taken_as_resolved": "1.45 J/m²"}, "contact potential": {"bar": "missed, with an error in a change of 0.41 eV, against a bar of 0.30 and 0.82 for predicting no change", "least_change_taken_as_resolved": "0.45 eV"}}}, "warnings": ["Nothing tests how far the two crystals would react in time, or whether this interface could be grown. Other faces, endings or oxygen contents can give very different values."], "caution": "Some of these results are doubtful; see the notes after them.", "substrate": {"formula": "CuAl2", "space_group": "I4/mcm", "lattice_lengths_A": [5.99, 5.99, 4.791], "face": "(211)", "cells_in_the_ending": 1, "outer_planes_before_relaxing": "CuAl, Al₂ at 0.6 Å, CuAl at 1.1 Å, CuAl at 2.4 Å", "on_the_relaxed_bare_face": "each element's outermost atom lies at a depth of 0.0 Å for Cu and 0.4 Å for Al", "bare_work_function_eV": 4.23}, "film": {"formula": "Pd2Si", "space_group": "P-62m", "lattice_lengths_A": [6.466, 6.466, 3.492], "face": "(11-21)", "cells_in_the_ending": 1, "outer_planes_before_relaxing": "Pd₂Si₂, Pd₃ at 0.6 Å, PdSi at 1.2 Å, Pd₂Si₂ at 2.5 Å", "on_the_relaxed_bare_face": "each element's outermost atom lies at a depth of 0.0 Å for Si and 0.0 Å for Pd", "note": "The lattice lengths are the unstrained crystal's, and the bare levels the strained film's.", "bare_work_function_eV": 5.06}, "fit": "2 cells of Pd₂Si(11-21) on 3 of CuAl₂(211), with [11-2-6] along [1-31], in 110.3 Å² and 180 atoms; the film is strained by +4.2% and −0.7% in the plane and −1.2% along its normal", "values": {"work_of_separation_J_per_m2": 2.76, "shortest_distance_across_A": 2.35, "contact_potential_eV": 0.82}, "standard_errors": {}, "definitions": {"work_of_separation_J_per_m2": "The energy to part the interface into two relaxed slabs, with the film still strained.", "shortest_distance_across_A": "The shortest distance between an atom of the substrate and one of the film.", "contact_potential_eV": "The film's work function less the substrate's, on the bare faces that join."}, "search": ["the learned potential PET-MAD, with D3's dispersion, relaxed 32 placings, and has a work of separation of 3.05 J/m² for this one", "CuAl₂ ends, before relaxing and in one cell of its face, in CuAl, Al₂ at 0.6 Å, CuAl at 1.1 Å, CuAl at 2.4 Å", "Pd₂Si ends, before relaxing and in one cell of its face, in Pd₂Si₂, Pd₃ at 0.6 Å, PdSi at 1.2 Å, Pd₂Si₂ at 2.5 Å"], "other_endings": [], "bonding": "shortest distance across 2.35 Å (Si–Cu, the film's atom first); contacts within 1.17 times their covalent radii and 0.7 Å of both atoms' shortest: Si–Cu 3.6 per nm² at 2.35–2.64 Å, Pd–Cu 9.1 per nm² at 2.45–3.07 Å, Pd–Al 21.8 per nm² at 2.46–3.01 Å, Si–Al 4.5 per nm² at 2.57–2.65 Å", "structure": {"cell_A": [[-6.194, 7.555, 0.0], [-8.404, -7.555, 0.0], [0.0, 0.0, 35.84]], "symbols": "Cu Al Al Al Al Cu Cu Al Al Al Al Cu Cu Al Al Al Al Cu Cu Al Al Al Al Cu Cu Al Al Al Al Cu Cu Al Al Al Al Cu Cu Al Al Al Al Cu Cu Al Al Al Al Cu Cu Al Al Al Al Cu Cu Al Al Al Al Cu Cu Al Al Al Al Cu Cu Al Al Al Al Cu Cu Al Al Al Al Cu Cu Al Al Al Al Cu Cu Al Al Al Al Cu Si Pd Pd Pd Pd Pd Pd Si Si Si Pd Pd Pd Pd Pd Pd Si Si Si Pd Pd Pd Pd Pd Pd Si Si Si Pd Pd Pd Pd Pd Pd Si Si Si Pd Pd Pd Pd Pd Pd Si Si Si Pd Pd Pd Pd Pd Pd Si Si Si Pd Pd Pd Pd Pd Pd Si Si Si Pd Pd Pd Pd Pd Pd Si Si Si Pd Pd Pd Pd Pd Pd Si Si Si Pd Pd Pd Pd Pd Pd Si Si", "substrate_atoms": 90, "positions_from_the_learned_potential_A": [[-1.62, -0.41, 6.99], [-8.92, 3.02, 7.36], [-6.76, 5.01, 7.55], [-4.08, 0.11, 7.44], [-6.51, 1.86, 7.77], [-3.0, -2.14, 7.99], [-5.54, 3.69, 9.26], [-1.83, -0.42, 9.49], [-9.19, 1.49, 9.79], [-7.99, 4.08, 9.9], [-4.31, -1.52, 10.16], [-6.74, 1.94, 10.39], [-7.95, 0.22, 11.58], [-5.52, 3.68, 11.79], [-8.04, 5.61, 12.08], [-5.53, 0.65, 12.19], [-8.04, 2.58, 12.53], [-4.29, -1.52, 12.71], [-6.8, 4.34, 13.92], [-7.95, 0.23, 14.12], [-5.6, 2.15, 14.38], [-9.25, 4.67, 14.46], [-6.9, 6.73, 14.9], [-7.98, 2.56, 15.11], [-9.15, 0.77, 16.39], [-7.02, 4.5, 16.48], [-3.11, -1.39, 16.66], [-6.77, 1.16, 16.82], [-9.27, 3.2, 17.1], [-6.97, 6.79, 17.49], [-11.35, -0.41, 6.99], [-4.05, 3.02, 7.36], [-10.3, -2.55, 7.55], [-13.82, 0.11, 7.44], [-1.64, 1.86, 7.77], [-12.73, -2.14, 7.99], [-9.08, -3.86, 9.26], [-11.56, -0.42, 9.49], [-4.32, 1.49, 9.79], [-11.53, -3.47, 9.9], [-5.64, 6.04, 10.16], [-1.88, 1.94, 10.39], [-3.08, 0.22, 11.58], [-9.06, -3.87, 11.79], [-11.58, -1.94, 12.08], [-0.66, 0.65, 12.19], [-3.18, 2.57, 12.47], [-5.63, 6.06, 12.74], [-10.35, -3.26, 13.85], [-3.05, 0.2, 14.09], [-9.1, -5.43, 14.45], [-4.36, 4.78, 14.47], [-10.43, -0.89, 14.79], [-3.15, 2.56, 14.97], [-4.36, 0.82, 16.16], [-10.51, -3.27, 16.4], [-12.93, -1.35, 16.82], [-2.0, 1.45, 16.86], [-4.6, 3.26, 16.79], [-10.47, -1.08, 17.23], [-6.48, -0.41, 6.99], [-7.59, -4.54, 7.36], [-5.44, -2.55, 7.55], [-8.95, 0.11, 7.44], [-11.38, 1.86, 7.77], [-7.86, -2.14, 7.99], [-10.4, 3.69, 9.26], [-6.69, -0.42, 9.49], [-7.86, -6.07, 9.79], [-6.66, -3.47, 9.9], [-9.18, -1.52, 10.16], [-11.61, 1.94, 10.39], [-12.81, 0.22, 11.58], [-10.39, 3.68, 11.79], [-6.71, -1.94, 12.08], [-10.4, 0.65, 12.19], [-6.72, -5.0, 12.5], [-9.15, -1.51, 12.71], [-5.48, -3.28, 13.87], [-12.81, 0.21, 14.15], [-10.38, 2.13, 14.44], [-7.91, -2.88, 14.42], [-5.6, -0.91, 14.79], [-6.66, -5.02, 15.03], [-7.89, -6.65, 16.41], [-5.43, -3.3, 16.43], [-7.91, -1.47, 16.66], [-11.59, 1.14, 16.65], [-8.06, -4.22, 16.94], [-5.51, -0.98, 17.25], [-12.36, -1.68, 28.82], [-13.86, 0.15, 28.85], [-9.41, -5.25, 28.34], [-2.74, -2.17, 28.41], [-4.94, -4.1, 28.37], [-7.23, -2.37, 27.82], [-3.94, 0.44, 27.85], [-6.92, -5.32, 27.88], [-1.4, -0.23, 27.89], [-10.49, -3.86, 26.7], [-12.07, -1.93, 26.45], [-13.77, 0.4, 26.1], [-8.13, -4.32, 26.04], [-1.97, 1.21, 26.02], [-5.37, -4.63, 25.64], [-2.03, -1.66, 25.7], [-11.3, 0.12, 25.38], [-5.73, 5.18, 25.38], [-8.76, -5.87, 24.27], [-10.34, -3.92, 24.23], [-12.12, -1.7, 23.76], [-12.62, 1.2, 23.71], [-6.43, 6.77, 23.72], [-2.55, 0.95, 23.31], [-7.64, -3.72, 23.27], [-2.37, -1.81, 23.22], [-5.13, -4.34, 23.15], [-13.21, -0.46, 21.92], [-8.67, -6.13, 21.74], [-10.18, -3.65, 21.4], [-3.49, -0.78, 21.29], [-5.68, -2.85, 21.33], [-6.95, 5.8, 21.31], [-12.22, 1.85, 21.1], [-7.87, -3.93, 20.71], [-2.51, 1.62, 20.89], [-4.47, -1.94, 19.34], [-13.49, -0.25, 19.47], [-9.02, -5.65, 18.95], [-9.41, -2.86, 18.76], [-3.26, 3.04, 19.0], [-6.72, -2.83, 18.65], [-3.49, 0.25, 18.63], [-6.6, -5.43, 18.78], [-1.38, -0.28, 19.71], [-5.06, -1.68, 28.82], [-6.56, 0.15, 28.85], [-8.3, 2.31, 28.34], [-10.04, -2.17, 28.41], [-3.83, 3.45, 28.37], [-6.12, 5.18, 27.82], [-11.24, 0.44, 27.85], [-5.82, 2.23, 27.88], [-8.7, -0.23, 27.89], [-9.38, 3.69, 26.7], [-4.77, -1.93, 26.45], [-6.47, 0.4, 26.1], [-7.03, 3.24, 26.04], [-9.27, 1.21, 26.02], [-4.27, 2.93, 25.64], [-9.33, -1.66, 25.7], [-4.0, 0.12, 25.38], [-6.84, -2.38, 25.38], [-7.65, 1.69, 24.27], [-9.24, 3.63, 24.23], [-4.82, -1.7, 23.76], [-5.32, 1.2, 23.71], [-7.53, -0.78, 23.72], [-9.85, 0.9, 23.34], [-6.48, 3.8, 23.31], [-9.65, -1.82, 23.18], [-4.02, 3.2, 23.16], [-5.9, -0.44, 21.94], [-7.55, 1.45, 21.79], [-9.09, 3.89, 21.44], [-10.9, -0.81, 21.35], [-4.5, 4.61, 21.28], [-8.16, -1.51, 21.12], [-4.86, 1.78, 21.12], [-6.76, 3.5, 20.68], [-9.81, 1.58, 20.99], [-11.63, -2.01, 19.3], [-6.26, -0.14, 19.56], [-8.07, 1.96, 19.02], [-8.32, 4.97, 18.84], [-10.64, 3.26, 19.15], [-5.56, 4.65, 18.63], [-10.77, 0.57, 19.0], [-5.54, 2.11, 18.85], [-8.62, -0.51, 18.98]], "relaxed_positions_A": [[-1.62, -0.41, 6.99], [-8.92, 3.02, 7.36], [-6.76, 5.01, 7.55], [-4.08, 0.11, 7.44], [-6.51, 1.86, 7.77], [-3.0, -2.14, 7.99], [-5.54, 3.69, 9.26], [-1.83, -0.42, 9.49], [-9.19, 1.49, 9.79], [-7.99, 4.08, 9.9], [-4.31, -1.52, 10.16], [-6.74, 1.94, 10.39], [-7.95, 0.22, 11.58], [-5.52, 3.68, 11.79], [-8.04, 5.61, 12.08], [-5.53, 0.65, 12.19], [-8.04, 2.58, 12.53], [-4.29, -1.52, 12.72], [-6.81, 4.34, 13.92], [-7.93, 0.23, 14.1], [-5.57, 2.17, 14.41], [-9.24, 4.69, 14.51], [-6.91, 6.73, 14.91], [-7.95, 2.55, 15.11], [-9.15, 0.78, 16.34], [-6.95, 4.5, 16.48], [-3.07, -1.36, 16.69], [-6.77, 1.18, 16.86], [-9.21, 3.2, 17.13], [-6.91, 6.79, 17.52], [-11.35, -0.41, 6.99], [-4.05, 3.02, 7.36], [-10.3, -2.55, 7.55], [-13.82, 0.11, 7.44], [-1.64, 1.86, 7.77], [-12.73, -2.14, 7.99], [-9.08, -3.86, 9.26], [-11.56, -0.42, 9.49], [-4.32, 1.49, 9.79], [-11.53, -3.47, 9.9], [-5.64, 6.04, 10.16], [-1.88, 1.94, 10.39], [-3.08, 0.22, 11.58], [-9.06, -3.87, 11.79], [-11.58, -1.94, 12.08], [-0.66, 0.65, 12.19], [-3.18, 2.57, 12.48], [-5.63, 6.06, 12.74], [-10.35, -3.25, 13.83], [-3.05, 0.22, 14.1], [-9.1, -5.41, 14.44], [-4.36, 4.8, 14.52], [-10.43, -0.89, 14.8], [-3.13, 2.57, 14.99], [-4.35, 0.83, 16.18], [-10.43, -3.24, 16.37], [-12.87, -1.34, 16.86], [-1.98, 1.49, 16.92], [-4.53, 3.26, 16.85], [-10.42, -1.07, 17.24], [-6.48, -0.41, 6.99], [-7.59, -4.54, 7.36], [-5.44, -2.55, 7.55], [-8.95, 0.11, 7.44], [-11.38, 1.86, 7.77], [-7.86, -2.14, 7.99], [-10.4, 3.69, 9.26], [-6.69, -0.42, 9.49], [-7.86, -6.07, 9.79], [-6.66, -3.47, 9.9], [-9.18, -1.52, 10.16], [-11.61, 1.94, 10.39], [-12.81, 0.22, 11.58], [-10.39, 3.68, 11.79], [-6.71, -1.94, 12.08], [-10.4, 0.65, 12.19], [-6.72, -4.99, 12.51], [-9.15, -1.51, 12.71], [-5.48, -3.27, 13.88], [-12.79, 0.22, 14.14], [-10.38, 2.15, 14.46], [-7.91, -2.84, 14.47], [-5.59, -0.92, 14.83], [-6.65, -5.0, 15.06], [-7.89, -6.67, 16.32], [-5.41, -3.3, 16.47], [-7.9, -1.46, 16.72], [-11.59, 1.18, 16.7], [-8.02, -4.25, 16.99], [-5.49, -0.97, 17.29], [-12.37, -1.68, 28.9], [-13.86, 0.15, 28.93], [-9.41, -5.26, 28.42], [-2.75, -2.18, 28.49], [-4.95, -4.11, 28.45], [-7.23, -2.38, 27.9], [-3.95, 0.43, 27.93], [-6.93, -5.33, 27.96], [-1.41, -0.24, 27.97], [-10.49, -3.87, 26.78], [-12.07, -1.94, 26.54], [-13.78, 0.39, 26.18], [-8.14, -4.32, 26.12], [-1.97, 1.2, 26.1], [-5.38, -4.63, 25.72], [-2.03, -1.67, 25.78], [-11.3, 0.11, 25.46], [-5.74, 5.17, 25.46], [-8.77, -5.88, 24.35], [-10.35, -3.93, 24.31], [-12.13, -1.71, 23.85], [-12.62, 1.2, 23.79], [-6.43, 6.76, 23.8], [-2.55, 0.93, 23.39], [-7.62, -3.74, 23.35], [-2.37, -1.84, 23.28], [-5.14, -4.35, 23.25], [-13.21, -0.49, 22.02], [-8.66, -6.12, 21.82], [-10.17, -3.62, 21.47], [-3.49, -0.77, 21.35], [-5.68, -2.87, 21.4], [-6.96, 5.83, 21.35], [-12.17, 1.83, 21.17], [-7.86, -3.93, 20.78], [-2.49, 1.62, 20.99], [-4.46, -1.94, 19.4], [-13.45, -0.27, 19.59], [-8.96, -5.65, 19.01], [-9.42, -2.87, 18.8], [-3.25, 3.01, 19.09], [-6.72, -2.82, 18.71], [-3.49, 0.23, 18.65], [-6.56, -5.42, 18.85], [-1.36, -0.26, 19.72], [-5.07, -1.68, 28.9], [-6.57, 0.15, 28.93], [-8.31, 2.3, 28.42], [-10.05, -2.18, 28.49], [-3.84, 3.45, 28.45], [-6.13, 5.17, 27.9], [-11.25, 0.43, 27.93], [-5.83, 2.22, 27.96], [-8.71, -0.24, 27.97], [-9.39, 3.69, 26.78], [-4.77, -1.94, 26.54], [-6.48, 0.39, 26.18], [-7.04, 3.23, 26.12], [-9.27, 1.2, 26.1], [-4.27, 2.92, 25.72], [-9.33, -1.67, 25.78], [-4.0, 0.11, 25.46], [-6.84, -2.39, 25.46], [-7.66, 1.68, 24.35], [-9.24, 3.62, 24.31], [-4.83, -1.71, 23.85], [-5.32, 1.2, 23.79], [-7.54, -0.79, 23.8], [-9.84, 0.9, 23.4], [-6.46, 3.81, 23.39], [-9.66, -1.83, 23.25], [-4.01, 3.19, 23.25], [-5.91, -0.47, 22.03], [-7.54, 1.47, 21.89], [-9.09, 3.89, 21.47], [-10.9, -0.8, 21.42], [-4.52, 4.6, 21.36], [-8.15, -1.53, 21.2], [-4.84, 1.77, 21.19], [-6.75, 3.52, 20.75], [-9.78, 1.57, 21.04], [-11.62, -2.03, 19.39], [-6.23, -0.14, 19.64], [-8.05, 1.97, 19.11], [-8.31, 4.98, 18.86], [-10.62, 3.27, 19.14], [-5.54, 4.64, 18.66], [-10.76, 0.56, 19.03], [-5.52, 2.09, 18.91], [-8.6, -0.51, 19.06]], "largest_force_eV_per_A": 0.022}, "notes_on_the_results": {"warnings": ["The joined cell has rearranged, moving an atom of Si in Pd₂Si by 1.6 Å, and another search could end elsewhere."]}, "run_times": ["structure search with the learned potential PET-MAD and D3 (180 atoms): 454 s on 16 vCPUs (AMD EPYC).", "r²SCAN+rVV10 relaxation of a slab in our DFT code, 3 runs (90 to 180 atoms): 106 to 381 s each on 16 vCPUs (AMD EPYC).", "r²SCAN+rVV10 single point of a slab in our DFT code, 3 runs (90 to 180 atoms): 76 to 621 s each on 16 vCPUs (AMD EPYC)."]}